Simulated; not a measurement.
{"material": "Fm-3m HfN(100) on I4/mcm Ni₂B(101)", "family": "joints between two conductors", "design": {"substrate": "Ni2B", "film": "HfN", "fit": 1}, "method": "One abrupt interface between two stoichiometric slabs in vacuum, at 0 K, with the film strained to the substrate. Indices are on the axes of each space group's standard setting. Each crystal was relaxed beforehand in r²SCAN+rVV10 in VASP. The learned potential PET-MAD ranked its faces and endings, and with D3 chose the arrangement, and but for magnetic metals and some other magnets set the film's thinning and inner displacements and each slab's far face, which DFT holds as they are. r²SCAN+rVV10 in our DFT code (PAW, 480 eV, dipole correction) relaxed up to 6 Å on each side of the interface, and the same atoms of each slab alone, for up to three pairs of endings. The values are those of the pair with the highest work of separation less the cost of its two cuts, which is the potential's less what the bare slabs gain in DFT.", "check_against_measurements": {"summary": "The works were compared with published values for 30 pairs. The 6 pairs of solid elements, whose values rest on estimated surface energies, were 0.27 J/m² off (root mean square), but the 24 of a metal on a carbide, nitride or boride, mostly measured as liquid drops and then raised by 28% (the median by which the solid metals' calculated surface energies exceed their liquids' measured surface tensions), were 1.3 J/m² too high on average, and their differences hardly beat predicting none (1.15 against 1.26 J/m²). The work functions of 41 faces, nearly all of elements, were 0.31 eV off, and 0.11 eV too low on average. Works between other compounds, and the distance, are unchecked. About a fifth of the library was added after this comparison: most of its magnets, ordered alloys and semimetals, every crystal of over 24 atoms, and those with Pr, Nd or a noble gas.", "properties": {"work of separation": {"bar": "missed, with an error in a change of 1.18 J/m², against a bar of 0.45 and 1.44 for predicting no change", "least_change_taken_as_resolved": "1.45 J/m²"}, "contact potential": {"bar": "missed, with an error in a change of 0.41 eV, against a bar of 0.30 and 0.82 for predicting no change", "least_change_taken_as_resolved": "0.45 eV"}}}, "warnings": ["Nothing tests how far the two crystals would react in time, or whether this interface could be grown. Other faces, endings or oxygen contents can give very different values."], "substrate": {"formula": "Ni2B", "space_group": "I4/mcm", "lattice_lengths_A": [4.922, 4.922, 4.195], "face": "(101)", "cells_in_the_ending": 1, "outer_planes_before_relaxing": "NiB, Ni at 0.5 Å, NiB at 1.7 Å, Ni at 2.1 Å", "on_the_relaxed_bare_face": "each element's outermost atom lies at a depth of 0.0 Å for Ni and 0.3 Å for B", "bare_work_function_eV": 4.99}, "film": {"formula": "HfN", "space_group": "Fm-3m", "lattice_lengths_A": [4.514, 4.514, 4.514], "face": "(100)", "cells_in_the_ending": 1, "outer_planes_before_relaxing": "HfN, HfN at 2.3 Å", "on_the_relaxed_bare_face": "each element's outermost atom lies at a depth of 0.0 Å for N and 0.2 Å for Hf", "note": "The lattice lengths are the unstrained crystal's, and the bare levels the strained film's.", "bare_work_function_eV": 2.21}, "fit": "6 cells of HfN(100) on 4 of Ni₂B(101), with [011] along [10-1], in 63.7 Å² and 156 atoms; the film is strained by +2.8% and +1.3% in the plane and −0.4% along its normal", "values": {"work_of_separation_J_per_m2": 3.69, "shortest_distance_across_A": 1.99, "contact_potential_eV": -2.78}, "standard_errors": {}, "definitions": {"work_of_separation_J_per_m2": "The energy to part the interface into two relaxed slabs, with the film still strained.", "shortest_distance_across_A": "The shortest distance between an atom of the substrate and one of the film.", "contact_potential_eV": "The film's work function less the substrate's, on the bare faces that join."}, "search": ["the learned potential PET-MAD, with D3's dispersion, relaxed 32 placings, and has a work of separation of 3.48 J/m² for this one", "Ni₂B ends, before relaxing and in one cell of its face, in NiB, Ni at 0.5 Å, NiB at 1.7 Å, Ni at 2.1 Å", "HfN ends, before relaxing and in one cell of its face, in HfN, HfN at 2.3 Å"], "other_endings": [], "bonding": "shortest distance across 1.99 Å (N–Ni, the film's atom first); contacts within 1.17 times their covalent radii and 0.7 Å of both atoms' shortest: N–Ni 9.4 per nm² at 1.99–2.26 Å, Hf–B 6.3 per nm² at 2.39–2.59 Å, Hf–Ni 20.4 per nm² at 2.52–3.30 Å", "structure": {"cell_A": [[5.146, 3.917, 0.0], [-5.962, 7.834, 0.0], [0.0, 0.0, 38.4]], "symbols": "Ni B Ni Ni B Ni Ni B Ni Ni B Ni Ni B Ni Ni B Ni Ni B Ni Ni B Ni Ni B Ni Ni B Ni Ni B Ni Ni B Ni Ni B Ni Ni B Ni Ni B Ni Ni B Ni Ni B Ni Ni B Ni Ni B Ni Ni B Ni Ni B Ni Ni B Ni Ni B Ni Ni B Ni Ni B Ni Ni B Ni Ni B Ni Ni B Ni Hf N Hf N Hf N Hf N Hf N Hf N Hf N Hf N Hf N Hf N Hf N Hf N Hf N Hf N Hf N Hf N Hf N Hf N Hf N Hf N Hf N Hf N Hf N Hf N Hf N Hf N Hf N Hf N Hf N Hf N Hf N Hf N Hf N Hf N Hf N Hf N", "substrate_atoms": 84, "positions_from_the_learned_potential_A": [[-0.99, 7.47, 7.58], [-1.08, 5.38, 7.82], [0.99, 5.82, 7.98], [-0.13, 4.02, 9.05], [-2.17, 4.55, 9.31], [-1.13, 6.35, 9.64], [0.87, 5.8, 10.69], [1.9, 7.63, 10.93], [-1.21, 4.21, 11.19], [-1.22, 6.3, 12.28], [0.81, 6.8, 12.54], [0.75, 4.71, 12.8], [-1.3, 4.16, 13.89], [-0.29, 5.98, 14.18], [1.75, 6.47, 14.4], [0.62, 4.65, 15.45], [-1.37, 5.18, 15.83], [-0.25, 6.92, 16.16], [1.97, 6.36, 17.64], [-2.45, 4.42, 17.15], [-0.4, 4.68, 17.67], [-5.06, 7.47, 7.58], [0.0, 9.29, 7.82], [-3.07, 5.82, 7.98], [0.96, 7.93, 9.05], [-1.09, 8.46, 9.31], [-0.05, 10.27, 9.64], [-3.19, 5.8, 10.69], [-2.17, 7.63, 10.93], [-0.13, 8.13, 11.19], [-0.14, 10.21, 12.28], [-3.26, 6.8, 12.54], [-3.31, 4.71, 12.8], [-0.22, 8.03, 13.92], [-4.33, 5.97, 14.15], [-2.28, 6.47, 14.41], [-3.42, 4.64, 15.47], [-0.24, 9.03, 15.76], [-4.24, 6.96, 16.04], [-2.27, 6.52, 17.59], [-1.33, 8.31, 17.17], [0.69, 8.79, 17.68], [1.99, 3.55, 7.58], [1.9, 1.46, 7.82], [-1.99, 9.74, 7.98], [-3.11, 7.93, 9.05], [0.81, 0.63, 9.31], [1.85, 2.43, 9.64], [-2.11, 9.72, 10.69], [4.88, 3.71, 10.93], [-4.2, 8.13, 11.19], [1.76, 2.38, 12.28], [3.79, 2.88, 12.54], [-2.23, 8.62, 12.8], [-4.28, 8.04, 13.86], [-3.26, 9.88, 14.1], [-1.2, 10.37, 14.39], [-2.32, 8.54, 15.45], [-4.34, 9.06, 15.66], [2.7, 3.02, 15.92], [-1.19, 10.3, 17.03], [0.6, 0.46, 17.07], [-3.46, 8.94, 17.57], [-2.07, 3.55, 7.58], [2.98, 5.38, 7.82], [-0.09, 1.91, 7.98], [3.94, 4.02, 9.05], [1.9, 4.55, 9.31], [2.94, 6.35, 9.64], [-0.21, 1.89, 10.69], [0.81, 3.71, 10.93], [2.85, 4.21, 11.19], [2.84, 6.3, 12.28], [-0.27, 2.88, 12.54], [-0.33, 0.79, 12.8], [2.76, 4.16, 13.84], [-1.38, 2.07, 14.13], [0.67, 2.58, 14.36], [-0.42, 0.72, 15.36], [2.68, 5.16, 15.77], [-1.47, 3.03, 16.0], [0.6, 2.51, 16.96], [1.66, 4.32, 17.07], [3.74, 4.59, 17.51], [2.33, 6.3, 30.64], [0.05, 6.62, 30.82], [0.05, 6.62, 28.49], [2.33, 6.3, 28.52], [2.32, 6.3, 26.26], [0.04, 6.62, 26.26], [0.04, 6.62, 24.03], [2.33, 6.29, 24.02], [2.31, 6.27, 21.8], [0.04, 6.62, 21.7], [-0.02, 6.66, 19.4], [2.31, 6.31, 19.64], [4.32, 3.69, 30.64], [2.04, 4.01, 30.82], [2.03, 4.01, 28.49], [4.31, 3.68, 28.52], [4.31, 3.69, 26.26], [2.03, 4.01, 26.26], [2.04, 4.01, 24.02], [4.31, 3.68, 24.01], [4.32, 3.7, 21.77], [2.03, 4.0, 21.7], [1.99, 3.97, 19.4], [4.27, 3.7, 19.58], [0.34, 8.91, 30.64], [-1.94, 9.23, 30.82], [-1.94, 9.23, 28.49], [0.34, 8.91, 28.52], [0.34, 8.91, 26.26], [-1.94, 9.23, 26.26], [-1.95, 9.24, 24.02], [0.34, 8.91, 24.03], [0.34, 8.92, 21.82], [-1.93, 9.24, 21.73], [-1.87, 9.25, 19.49], [0.37, 8.9, 19.65], [-0.24, 4.34, 30.64], [-2.52, 4.66, 30.82], [-2.53, 4.66, 28.49], [-0.25, 4.34, 28.52], [-0.25, 4.34, 26.26], [-2.53, 4.66, 26.26], [-2.53, 4.66, 24.04], [-0.25, 4.33, 24.03], [-0.24, 4.33, 21.8], [-2.53, 4.66, 21.76], [-2.52, 4.63, 19.53], [-0.27, 4.34, 19.64], [1.74, 1.73, 30.64], [-0.54, 2.05, 30.82], [-0.54, 2.05, 28.49], [1.74, 1.73, 28.52], [1.74, 1.73, 26.26], [-0.54, 2.05, 26.26], [-0.54, 2.04, 24.02], [1.74, 1.73, 24.01], [1.75, 1.7, 21.76], [-0.54, 2.06, 21.69], [-0.54, 2.09, 19.4], [1.81, 1.71, 19.55], [-2.23, 6.95, 30.64], [-4.51, 7.28, 30.82], [-4.51, 7.28, 28.49], [-2.23, 6.95, 28.52], [-2.24, 6.95, 26.26], [-4.52, 7.28, 26.26], [-4.52, 7.28, 24.02], [-2.24, 6.95, 24.03], [-2.26, 6.96, 21.8], [-4.52, 7.27, 21.67], [-4.52, 7.24, 19.27], [-2.25, 6.91, 19.64]], "relaxed_positions_A": [[-0.99, 7.47, 7.58], [-1.08, 5.38, 7.82], [0.99, 5.82, 7.98], [-0.13, 4.02, 9.05], [-2.17, 4.55, 9.31], [-1.13, 6.35, 9.64], [0.87, 5.8, 10.69], [1.9, 7.63, 10.93], [-1.21, 4.21, 11.19], [-1.22, 6.3, 12.28], [0.81, 6.8, 12.54], [0.75, 4.71, 12.8], [-1.3, 4.16, 13.89], [-0.28, 5.99, 14.16], [1.75, 6.46, 14.4], [0.62, 4.65, 15.47], [-1.38, 5.19, 15.84], [-0.27, 6.92, 16.15], [1.98, 6.33, 17.66], [-2.46, 4.41, 17.15], [-0.42, 4.67, 17.69], [-5.06, 7.47, 7.58], [0.0, 9.29, 7.82], [-3.07, 5.82, 7.98], [0.96, 7.93, 9.05], [-1.09, 8.46, 9.31], [-0.05, 10.27, 9.64], [-3.19, 5.8, 10.69], [-2.17, 7.63, 10.93], [-0.13, 8.13, 11.19], [-0.14, 10.21, 12.28], [-3.26, 6.8, 12.54], [-3.31, 4.71, 12.8], [-0.22, 8.04, 13.93], [-4.33, 5.97, 14.14], [-2.28, 6.46, 14.41], [-3.41, 4.64, 15.48], [-0.25, 9.03, 15.76], [-4.24, 6.96, 16.05], [-2.27, 6.51, 17.61], [-1.35, 8.31, 17.16], [0.68, 8.77, 17.69], [1.99, 3.55, 7.58], [1.9, 1.46, 7.82], [-1.99, 9.74, 7.98], [-3.11, 7.93, 9.05], [0.81, 0.63, 9.31], [1.85, 2.43, 9.64], [-2.11, 9.72, 10.69], [4.88, 3.71, 10.93], [-4.2, 8.13, 11.19], [1.76, 2.38, 12.28], [3.79, 2.88, 12.54], [-2.23, 8.62, 12.8], [-4.28, 8.03, 13.88], [-3.26, 9.89, 14.1], [-1.2, 10.37, 14.39], [-2.32, 8.54, 15.45], [-4.34, 9.06, 15.66], [2.69, 3.02, 15.92], [-1.19, 10.3, 17.02], [0.59, 0.44, 17.07], [-3.47, 8.92, 17.56], [-2.07, 3.55, 7.58], [2.98, 5.38, 7.82], [-0.09, 1.91, 7.98], [3.94, 4.02, 9.05], [1.9, 4.55, 9.31], [2.94, 6.35, 9.64], [-0.21, 1.89, 10.69], [0.81, 3.71, 10.93], [2.85, 4.21, 11.19], [2.84, 6.3, 12.28], [-0.27, 2.88, 12.54], [-0.33, 0.79, 12.8], [2.76, 4.16, 13.86], [-1.37, 2.08, 14.11], [0.67, 2.57, 14.37], [-0.44, 0.72, 15.4], [2.68, 5.16, 15.8], [-1.47, 3.03, 16.01], [0.59, 2.5, 17.0], [1.65, 4.3, 17.08], [3.73, 4.55, 17.55], [2.32, 6.31, 30.65], [0.04, 6.63, 30.83], [0.04, 6.63, 28.51], [2.32, 6.31, 28.53], [2.32, 6.31, 26.27], [0.04, 6.63, 26.27], [0.04, 6.63, 24.02], [2.32, 6.31, 24.05], [2.31, 6.28, 21.81], [0.03, 6.64, 21.71], [-0.01, 6.67, 19.43], [2.29, 6.33, 19.66], [4.31, 3.69, 30.65], [2.03, 4.02, 30.83], [2.03, 4.02, 28.51], [4.31, 3.69, 28.53], [4.31, 3.69, 26.27], [2.03, 4.02, 26.27], [2.03, 4.02, 24.02], [4.31, 3.69, 24.05], [4.31, 3.72, 21.79], [2.03, 4.01, 21.71], [1.98, 3.99, 19.42], [4.26, 3.74, 19.59], [0.34, 8.92, 30.65], [-1.94, 9.24, 30.83], [-1.95, 9.24, 28.51], [0.33, 8.92, 28.53], [0.33, 8.92, 26.27], [-1.95, 9.24, 26.27], [-1.95, 9.25, 24.01], [0.33, 8.92, 24.06], [0.33, 8.94, 21.83], [-1.94, 9.25, 21.72], [-1.87, 9.26, 19.48], [0.37, 8.9, 19.66], [-0.25, 4.35, 30.65], [-2.53, 4.67, 30.83], [-2.53, 4.67, 28.51], [-0.25, 4.35, 28.53], [-0.25, 4.35, 26.27], [-2.53, 4.67, 26.27], [-2.53, 4.67, 24.04], [-0.26, 4.34, 24.06], [-0.24, 4.35, 21.82], [-2.54, 4.67, 21.78], [-2.53, 4.65, 19.54], [-0.28, 4.36, 19.66], [1.74, 1.74, 30.65], [-0.54, 2.06, 30.83], [-0.54, 2.06, 28.51], [1.74, 1.74, 28.53], [1.73, 1.74, 26.27], [-0.55, 2.06, 26.27], [-0.54, 2.06, 24.01], [1.73, 1.74, 24.05], [1.75, 1.71, 21.79], [-0.54, 2.06, 21.69], [-0.55, 2.1, 19.42], [1.81, 1.72, 19.58], [-2.24, 6.96, 30.65], [-4.52, 7.28, 30.83], [-4.52, 7.28, 28.51], [-2.24, 6.96, 28.53], [-2.24, 6.96, 26.27], [-4.52, 7.28, 26.27], [-4.53, 7.29, 24.02], [-2.24, 6.95, 24.05], [-2.26, 6.98, 21.81], [-4.53, 7.29, 21.67], [-4.51, 7.26, 19.29], [-2.24, 6.91, 19.65]], "largest_force_eV_per_A": 0.053}, "run_times": ["structure search with the learned potential PET-MAD and D3 (156 atoms): 274 s on 16 vCPUs (AMD EPYC).", "r²SCAN+rVV10 relaxation of a slab in our DFT code, 3 runs (72 to 156 atoms): 304 to 1,098 s each on 16 vCPUs (Intel Xeon).", "r²SCAN+rVV10 single point of a slab in our DFT code, 3 runs (72 to 156 atoms): 241 to 732 s each on 16 vCPUs (Intel Xeon)."]}